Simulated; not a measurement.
{"material": "amorphous Ta₅₃Zr₂₆Ti₁₆Ge₅ oxide", "family": "optical oxide films and glasses", "design": {"base": "Ta", "second": "Zr", "second_percent": 26, "third": "Ge", "third_percent": 5, "fourth": "Ti", "fourth_percent": 16}, "nominal_atomic_percent": {"Ge": 1.53, "O": 69.37, "Ta": 16.23, "Ti": 4.9, "Zr": 7.96}, "method": "One cell of this glass, which learned potentials quenched from the melt and DFT then relaxed. One cell's values scatter about the glass's. Springs kept the hot anions from pairing. So fast a quench leaves more disorder than a real glass has, and the composition may really crystallise or unmix. VASP then calculated the cells in r²SCAN+rVV10 at one k-point, without spin. A cell counts as relaxed if no force is over 0.15 eV/Å. A learned potential proposes how the ions follow a strain or a field, and directions in which it slides are pinned. That can leave one cell's modulus a fifth too high. The moduli are Voigt's averages, an upper bound. Neighbours are counted within 1.32 times the cation's usual distance to its three nearest anions, and their means are over the cations. The mean bond length averages each kind of bond's median. The formation energy is from the elements' crystals and molecules, whose runs had their own cutoff and k-meshes, with no correction. The electrons' responses are plain r²SCAN's. The spectrum is of independent electrons on a finer mesh, with the empty bands raised by HSE06's shift. Tauc's line is fitted where α is 30,000 to 200,000 per cm, and no gap is given where it ends well below the cells' lowest transitions. The index is at 633 nm, from ε∞ in a finite field, with that spectrum's dispersion.", "check_against_measurements": {"summary": "Against measurements on dense films and bulk glasses of oxides and oxynitrides, this method's mean error, and its root-mean-square error in a change, were: density 1% low and 5% (45 cases); Young's modulus 18% low and 21% (29 cases); index 1% high and 3% (34 cases); dielectric constant κ 3% low and 37% (76 cases); Tauc gap 13% low and 23% (31 cases, and 1 with no value). Over amorphous materials of all sorts, they were 1% high and 2% for 50 bond lengths, and 1% high and 13% for 53 coordination numbers. No formation energy or thermal conductivity was compared.", "properties": {"density": {"bar": "met", "least_change_taken_as_resolved": "12%"}, "Young's modulus": {"bar": "missed, with an error in a change of 21% (23% among films), against a bar of 11% and 64% for predicting no change", "least_change_taken_as_resolved": "26%"}, "refractive index": {"bar": "missed, with an error in a change of 4.1% among films, against a bar of 3.5% and 19% for predicting no change", "least_change_taken_as_resolved": "7%"}, "dielectric constant κ": {"bar": "missed, with an error in a change of 37% (45% among films), against a bar of 15% and 90% for predicting no change", "least_change_taken_as_resolved": "57%"}, "Tauc gap": {"bar": "missed, with an error in a change of 23%, against a bar of 9% and 39% for predicting no change", "least_change_taken_as_resolved": "26%"}, "mean bond length": {"bar": "missed, with an error in a change of 2.7% among films, against a bar of 2% and 22% for predicting no change", "least_change_taken_as_resolved": "4%"}, "mean coordination number": {"bar": "missed, with an error in a change of 13% (15% among films), against a bar of 10% and 69% for predicting no change", "least_change_taken_as_resolved": "17%"}}}, "atoms_in_the_cell": {"Ge": 1, "O": 68, "Ta": 16, "Ti": 5, "Zr": 8}, "density_g_per_cm3": 5.816, "youngs_modulus_gpa": 79.781, "mean_coordination": 5.533, "mean_bond_length_angstrom": 1.974, "formation_energy_ev_per_atom": -3.148, "static_dielectric_constant": 15.858, "refractive_index": 2.031, "tauc_gap_ev": 4.716, "bulk_modulus_gpa": 63.368, "shear_modulus_gpa": 30.919, "electronic_dielectric_constant": 3.967, "hse06_gap_between_levels_at_gamma_ev": 4.609, "failures": [], "structure_from_the_learned_potential": {"cubic_cell_side_angstrom": 11.308, "positions_angstrom": {"Ge": [[4.989, 10.617, 7.401]], "O": [[6.4, 4.591, 6.999], [9.567, 4.316, 5.821], [8.862, 6.322, 4.325], [1.828, 8.054, 1.456], [4.868, 5.175, 9.366], [11.294, 10.03, 1.638], [8.775, 2.694, 10.566], [3.688, 5.178, 5.805], [7.241, 1.988, 1.352], [5.527, 10.846, 1.263], [3.81, 7.63, 6.043], [5.84, 4.695, 4.559], [2.512, 2.222, 1.51], [8.939, 2.907, 3.395], [8.678, 9.215, 8.686], [10.414, 7.174, 1.831], [4.915, 2.514, 11.172], [6.101, 7.174, 4.991], [8.86, 10.271, 6.084], [6.173, 6.896, 7.744], [0.707, 5.341, 6.342], [7.541, 5.048, 2.339], [6.456, 9.729, 6.913], [8.307, 10.672, 1.68], [7.833, 0.881, 7.673], [6.638, 3.089, 8.954], [9.093, 5.546, 0.022], [0.492, 2.676, 4.487], [3.635, 2.647, 4.228], [11.029, 9.867, 7.903], [8.765, 4.824, 8.607], [5.13, 9.81, 8.975], [2.358, 5.89, 8.41], [7.255, 6.784, 9.966], [0.1, 4.161, 11.198], [5.365, 9.918, 4.709], [0.381, 7.047, 10.431], [1.341, 7.86, 6.69], [10.756, 9.371, 10.611], [3.321, 10.292, 6.977], [6.718, 9.182, 10.964], [10.158, 7.063, 7.727], [5.333, 8.488, 2.413], [5.457, 6.381, 0.676], [6.44, 0.505, 10.233], [6.709, 4.43, 10.967], [2.74, 3.552, 10.306], [4.008, 8.971, 11.274], [2.918, 5.897, 0.179], [4.683, 4.23, 2.041], [2.142, 4.375, 3.171], [9.746, 0.345, 9.575], [10.038, 0.525, 3.915], [10.028, 1.303, 1.365], [7.903, 7.703, 1.581], [3.56, 0.346, 10.475], [2.848, 9.013, 4.11], [7.409, 0.452, 4.03], [5.136, 0.981, 7.005], [7.737, 2.702, 5.528], [10.453, 8.86, 3.898], [11.21, 4.441, 8.755], [3.872, 6.583, 3.278], [7.735, 9.025, 3.678], [1.479, 0.516, 3.2], [0.835, 10.332, 5.283], [10.393, 1.29, 6.842], [1.04, 1.115, 10.748]], "Ta": [[6.639, 5.214, 8.887], [4.656, 8.22, 4.249], [8.501, 1.222, 2.446], [2.235, 9.242, 5.88], [7.294, 10.231, 5.063], [9.469, 11.251, 7.75], [9.173, 7.723, 3.207], [9.782, 4.193, 10.266], [7.348, 5.967, 0.765], [0.09, 10.635, 3.532], [2.033, 2.449, 3.346], [3.986, 4.632, 3.671], [6.815, 9.532, 1.48], [6.749, 2.2, 10.755], [10.374, 5.286, 7.262], [0.2, 8.149, 0.678]], "Ti": [[2.68, 1.848, 11.073], [4.875, 10.534, 10.803], [2.298, 6.213, 6.709], [10.415, 8.573, 8.851], [5.379, 5.989, 6.161]], "Zr": [[4.495, 4.511, 11.279], [3.784, 7.495, 1.201], [1.518, 5.205, 10.155], [10.025, 2.338, 5.178], [6.813, 8.521, 8.925], [10.775, 0.128, 11.248], [6.607, 2.326, 7.09], [7.837, 4.449, 4.308]]}}, "structure_relaxed_by_dft": {"cubic_cell_side_angstrom": 11.279, "positions_angstrom": {"Ge": [[4.955, 10.575, 7.389]], "O": [[6.37, 4.58, 6.967], [9.547, 4.276, 5.811], [8.825, 6.333, 4.408], [1.815, 8.018, 1.462], [4.857, 5.149, 9.336], [11.251, 9.984, 1.633], [8.768, 2.653, 10.526], [3.68, 5.182, 5.776], [7.217, 1.992, 1.345], [5.521, 10.845, 1.274], [3.766, 7.634, 6.037], [5.827, 4.756, 4.531], [2.534, 2.196, 1.495], [8.938, 2.91, 3.38], [8.666, 9.196, 8.662], [10.385, 7.113, 1.86], [4.923, 2.503, 11.113], [6.069, 7.232, 5.013], [8.862, 10.162, 6.056], [6.182, 6.88, 7.729], [0.705, 5.31, 6.31], [7.563, 5.073, 2.33], [6.443, 9.699, 6.914], [8.314, 10.661, 1.645], [7.785, 0.844, 7.548], [6.639, 3.07, 8.907], [9.1, 5.529, 0.002], [0.513, 2.657, 4.489], [3.658, 2.667, 4.224], [11.021, 9.835, 7.901], [8.741, 4.798, 8.582], [5.105, 9.759, 8.964], [2.373, 5.865, 8.387], [7.246, 6.764, 9.954], [0.125, 4.109, 11.167], [5.334, 9.942, 4.718], [0.365, 7.02, 10.396], [1.296, 7.822, 6.717], [10.678, 9.324, 10.597], [3.271, 10.258, 7.017], [6.697, 9.16, 10.943], [10.101, 7.052, 7.676], [5.3, 8.502, 2.416], [5.456, 6.374, 0.673], [6.459, 0.477, 10.183], [6.709, 4.412, 10.936], [2.739, 3.535, 10.284], [3.991, 8.969, 11.253], [2.918, 5.882, 0.171], [4.692, 4.224, 2.039], [2.137, 4.365, 3.136], [9.684, 0.332, 9.525], [10.016, 0.518, 3.897], [10.035, 1.329, 1.368], [7.904, 7.707, 1.56], [3.581, 0.365, 10.409], [2.794, 9.013, 4.133], [7.418, 0.459, 4.017], [5.087, 0.971, 6.983], [7.681, 2.718, 5.476], [10.415, 8.829, 3.903], [11.196, 4.431, 8.725], [3.862, 6.594, 3.275], [7.7, 9.025, 3.642], [1.498, 0.507, 3.215], [0.775, 10.317, 5.317], [10.38, 1.256, 6.816], [1.021, 1.071, 10.708]], "Ta": [[6.633, 5.186, 8.868], [4.616, 8.246, 4.245], [8.493, 1.233, 2.436], [2.177, 9.224, 5.912], [7.276, 10.212, 5.066], [9.428, 11.19, 7.705], [9.135, 7.69, 3.222], [9.777, 4.16, 10.229], [7.354, 5.978, 0.734], [0.103, 10.595, 3.533], [2.052, 2.44, 3.337], [3.983, 4.638, 3.666], [6.809, 9.521, 1.497], [6.757, 2.179, 10.714], [10.338, 5.274, 7.238], [0.174, 8.111, 0.694]], "Ti": [[2.654, 1.823, 11.02], [4.888, 10.513, 10.791], [2.273, 6.197, 6.692], [10.4, 8.531, 8.833], [5.368, 6.0, 6.155]], "Zr": [[4.498, 4.486, 11.257], [3.774, 7.481, 1.196], [1.522, 5.191, 10.134], [10.013, 2.318, 5.16], [6.797, 8.508, 8.909], [10.702, 0.114, 11.216], [6.552, 2.323, 7.033], [7.832, 4.458, 4.293]]}}, "run_times": ["melt and quench on the learned potential PET-MAD-S 1.6 (with VASP's single points, to correct its pressure), 6 runs (98 to 101 atoms): 5,844 to 7,824 s each on 4 vCPUs (AMD EPYC).", "r²SCAN+rVV10 relaxation in VASP, 6 runs (98 to 101 atoms): 1,002 to 2,825 s each on 16 vCPUs (AMD EPYC).", "r²SCAN response to a field in VASP, 4 runs (98 to 101 atoms): 1,620 to 2,477 s each on 16 vCPUs (AMD EPYC, Intel Xeon).", "r²SCAN+rVV10 force constants in VASP, 4 runs (98 to 101 atoms): 1,260 to 1,845 s each on 16 vCPUs (AMD EPYC).", "r²SCAN+rVV10 elastic constants in VASP, 6 runs (98 to 101 atoms): 1,704 to 2,985 s each on 16 vCPUs (AMD EPYC, Intel Xeon).", "HSE06 levels in VASP, 4 runs (98 to 101 atoms): 235 to 697 s each on 16 vCPUs (AMD EPYC).", "r²SCAN optical spectrum in VASP, 4 runs (98 to 101 atoms): 918 to 1,301 s each on 16 vCPUs (AMD EPYC)."]}